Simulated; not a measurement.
{"formula": "Sr2RhRuO8", "space_group": "P1", "property": "dielectric response", "method": {"name": "r²SCAN finite displacements for the vibrations and the Born charges, by forces and Berry phases, and HSE06 perturbation theory for the electronic permittivity, at 0 K, in its magnetic order", "program": "dft", "known_error": "In our tests of this method on magnetic insulators in which HSE06 gave a value, most of them with a U, the electronic permittivity was typically 5% from the measured one (12 crystals, whose mean errors reached 10%), and the static one typically 7% (15, many measured at room temperature, whose mean errors reached 21%), but no tested crystal had a moment on a 4d or 5d metal."}, "notes": ["Perturbation theory here doesn't take r²SCAN with spin, so the electronic permittivity is HSE06's, on the same structure.", "The indices and the reflectance, at normal incidence, hold well below the gap and above the vibrations, and the polarisability is by Clausius and Mossotti's relation. A single permittivity is a mean over directions, and the single index and the reflectance follow from the mean electronic permittivity. The principal indices are listed lowest first, and the birefringence is their spread.", "Tensors have x along a and y in the plane of a and b, and a Born tensor is that of the atom at its site's listed position, with a row for each direction of the field. An element's sites are numbered in the structure's order.", "The listed frequencies are harmonic, at Γ and transverse, with each degenerate set given once. Stability away from Γ wasn't calculated.", "The static permittivity is for a cell that keeps its shape, so it leaves out any part from a piezoelectric strain.", "The remaining notes are on the crystal's structure and ground state.", "The ground state leaves out spin–orbit coupling, which is strong on Rh and Ru, and can change or remove the moments, and with them the order and any gap.", "r²SCAN can choose the wrong magnetic order, or give one to a crystal that really has none."], "caution": "Some of these results are doubtful; see the notes after them.", "values": {"static_permittivity": 18.1, "electronic_permittivity": 6.1, "ionic_permittivity": 12.0, "refractive_index": 2.47, "principal_refractive_indices": [1.88, 2.217, 3.137], "birefringence": 1.257, "reflectance_below_the_gap": 0.179, "electronic_polarisability_Å3_per_formula_unit": 26.1, "static_permittivity_tensor": [[11.7, 5.4, -1.8], [5.4, 32.2, 0.7], [-1.8, 0.7, 10.6]], "electronic_permittivity_tensor": [[4.05, 1.48, -0.38], [1.48, 9.46, 0.21], [-0.38, 0.21, 4.78]], "born_charges_e": [{"site": "Sr1", "mean": 2.83, "tensor": [[2.88, 0.02, 0.04], [-0.25, 2.2, 0.2], [-0.31, 0.2, 3.41]]}, {"site": "Sr2", "mean": 2.9, "tensor": [[2.9, -0.32, -0.24], [-0.15, 2.33, -0.13], [-0.31, 0.35, 3.47]]}, {"site": "Rh", "mean": 3.36, "tensor": [[1.59, 1.56, -0.81], [-1.33, 4.68, -0.74], [-0.57, 0.05, 3.79]]}, {"site": "Ru", "mean": 6.55, "tensor": [[4.06, 1.35, -0.47], [2.77, 11.55, 0.5], [-0.2, 0.12, 4.05]]}, {"site": "O1", "mean": -1.67, "tensor": [[-1.58, -0.9, -0.25], [1.05, -2.8, 0.53], [-0.44, -0.23, -0.64]]}, {"site": "O2", "mean": -2.18, "tensor": [[-1.51, -0.34, 0.8], [-0.25, -1.84, -0.53], [0.61, -0.39, -3.19]]}, {"site": "O3", "mean": -2.47, "tensor": [[-1.17, -0.2, 0.02], [0.15, -5.42, 0.2], [-0.06, 0.21, -0.8]]}, {"site": "O4", "mean": -1.53, "tensor": [[-0.78, -0.12, 0.52], [-0.06, -1.13, 0.37], [0.51, 0.12, -2.68]]}, {"site": "O5", "mean": -2.03, "tensor": [[-1.21, -0.25, 0.02], [-0.16, -1.78, -0.01], [0.28, -0.52, -3.1]]}, {"site": "O6", "mean": -2.57, "tensor": [[-2.26, -0.9, -0.47], [-0.6, -4.74, 0.25], [-0.38, -0.02, -0.72]]}, {"site": "O7", "mean": -1.49, "tensor": [[-1.83, -0.02, -0.06], [-1.44, -1.7, -0.22], [-0.05, 0.13, -0.93]]}, {"site": "O8", "mean": -1.7, "tensor": [[-1.09, 0.12, 0.88], [0.27, -1.36, -0.41], [0.91, 0, -2.66]]}], "infrared_active_frequencies_cm-1": [98, 111, 124, 136, 143, 147, 155, 174, 185, 195, 210, 232, 259, 264, 276, 308, 322, 357, 376, 388, 402, 421, 450, 468, 483, 556, 570, 608, 622, 649, 672, 734, 785], "permittivity_that_each_adds": [0.41, 0.34, 0.38, 0.12, 0.56, 0.43, 0.67, 1.04, 1.8, 0.63, 0.19, 0.06, 2.11, 0.66, 0.31, 0.03, 0.12, 0.12, 0.33, 0.06, 0.04, 0.02, 0.03, 0.01, 0.19, 0.57, 0.05, 0.28, 0.16, 0.07, 0.01, 0.21, 0.03], "other_optical_frequencies_cm-1": [], "highest_polar_longitudinal_frequency_cm-1": 819}, "structure": {"cell": {"a": 5.275, "b": 5.995, "c": 6.172, "alpha": 76.57, "beta": 68.54, "gamma": 75.9}, "sites": [["Sr", "1a", 0, 0, 0], ["Sr", "1a", 0.2584, 0.3503, 0.3197], ["Rh", "1a", 0.6307, 0.1909, 0.656], ["Ru", "1a", 0.6192, 0.6839, 0.6522], ["O", "1a", 0.3992, 0.5248, 0.5922], ["O", "1a", 0.4082, 0.1596, 0.9731], ["O", "1a", 0.4079, 0.9822, 0.6015], ["O", "1a", 0.4633, 0.6384, 0.9607], ["O", "1a", 0.8001, 0.234, 0.3279], ["O", "1a", 0.8384, 0.8858, 0.7083], ["O", "1a", 0.8665, 0.3596, 0.7115], ["O", "1a", 0.8716, 0.6943, 0.3662]], "relaxed_in": "r²SCAN", "starting_structure": "a calculated one from the Alexandria database"}, "ground_state": {"method": "r²SCAN", "program": "dft", "energy_above_hull_meV_per_atom": 117, "magnetic_order": "antiferromagnetic"}, "notes_on_the_results": {"notes": ["Of the 12.0 that the ions add to the mean permittivity, 2.11 comes from the vibration at 259 cm⁻¹ (kinetic energy 57% O and 31% Ru), 1.80 from that at 185 cm⁻¹ (37% O, 26% Rh, 23% Ru and 14% Sr) and 1.04 from that at 174 cm⁻¹ (64% Sr, 17% O and 14% Ru). The lowest vibration that adds 0.1 or more is at 98 cm⁻¹ (47% Sr, 30% O and 15% Rh), and adds 0.41. The polar vibrations' mean frequency, weighted by what each adds and taken over inverse squares, is 188 cm⁻¹.", "The lowest optical vibration's kinetic energy is 47% Sr, 30% O and 15% Rh, and the highest one's 96% O.", "Where the gap without exact exchange is narrow or closed, as it is here, HSE06's electronic permittivity can be far off.", "Whether it has a gap depends on its magnetic state, since it is a metal in at least one other that was tried.", "For comparison, the crystal was relaxed again and calculated wholly in PBEsol, with a U of 3.5 eV on Rh and 3.5 eV on Ru. Its volume there is 1.9% smaller. Its gap on the k-mesh is then 0.31 eV. That gives a mean electronic permittivity of 10.65 and a static one of 30.8, with the lowest vibration at 81 cm⁻¹. That relaxation, and any run in PBEsol with phonons or Berry phases, count in this record's times, but not in its values.", "The remaining notes are on the crystal's structure and ground state.", "The crystal's relaxation began in space group P-1 with 12 atoms in the primitive cell, and didn't keep that symmetry.", "Against the structure on which the magnetic orders were first compared, the lowest one's relaxation strains the crystal by up to 1.7% and shifts atoms by up to 0.24 Å.", "Without a U, the gap in r²SCAN of a compound with moments on an open d shell can be several times too narrow."]}, "run_times": {"this_property": ["r²SCAN finite-difference Γ-point phonons with their ground state (24 atoms, 112 k-points, spin-polarised): 43 min on 16 vCPUs (Intel Xeon).", "r²SCAN single point with Berry-phase polarisation, 73 runs (24 atoms, 175 k-points, spin-polarised): 26 s to 5.2 min each on 16 vCPUs, summing to 2.3 h.", "HSE06 single point (24 atoms, 30 k-points, spin-polarised): 1.9 min on 16 vCPUs (Intel Xeon).", "HSE06 DFPT permittivity and Born charges with their ground state (24 atoms, 30 k-points, further k-points of its own for the field's response, spin-polarised): 27 min on 32 vCPUs (Intel Xeon).", "PBEsol+U single point, 8 runs (24 atoms, spin-polarised): from 17 s to 32 s (both of those: 32 k-points) on 16 vCPUs, summing to 3.1 min.", "PBEsol+U single point, 6 runs (24 atoms, 18 k-points, spin-polarised, light settings): 17 to 41 s each on 4 vCPUs (Intel Xeon), summing to 3.4 min.", "PBEsol+U search for the lowest filling of the orbitals, 2 runs (24 atoms, 8 k-points, spin-polarised, light settings): 13 to 20 s each on 4 vCPUs (Intel Xeon).", "PBEsol+U relaxation (24 atoms, 60 k-points, spin-polarised, 8 steps): 25 s on 16 vCPUs (AMD EPYC).", "PBEsol+U single point with band energies, 2 runs (24 atoms, 112 k-points, spin-polarised): 55 s (bands at 218 k-points) and 79 s (bands at 68 k-points) on 16 vCPUs.", "PBEsol+U DFPT Γ-point phonons, permittivity and Born charges with their ground state (24 atoms, 112 k-points, further k-points of its own for the field's response, spin-polarised): 19 min on 16 vCPUs (Intel Xeon).", "Together these used 69 vCPU-hours."]}}